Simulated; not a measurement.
{"material": "amorphous Sr₀.₈Ga₀.₂O₁.₁ on 4H-SiC", "family": "amorphous insulators on GaN and silicon carbide", "design": {"channel": "4H-SiC", "host": "Sr", "guest": "Ga", "share": 0.2, "nitrogen": 0}, "what": "one periodic stack of amorphous Sr₀.₈Ga₀.₂O₁.₁ and 4H-SiC(0001), with two interfaces", "formula": "Ga10Sr40C120H24O67Si120", "method": "Quenched from the melt with the learned potential PET-MAD, and partly relaxed in r²SCAN with the channel's inner planes held. The barriers use this stack's line-up, HSE06 edges for the channel, and dielectric-dependent PBE0 edges for the vibrating glass. The channel is two mirrored halves, whose backs are capped with hydrogen and face each other across a gap.", "check_against_measurements": {"summary": "Barriers for holes were compared with 18 photoemission values from three groups, mostly of simple oxides on GaN. A change of insulator within one group's values was 0.63 eV off, against 1.03 eV for predicting no change, but among the metal oxides alone it was hardly better than predicting no change. Barriers for electrons failed the same check (1.6 eV off, no better than no change), and oxynitrides, the interface's own dipole and the other properties are unchecked.", "properties": {"barrier for holes": {"bar": "missed, with an error in a change of 0.63 eV, where 0.5 was allowed and predicting no change gives 1.03", "least_change_taken_as_resolved": "0.65 eV"}}, "failed": {"barrier for electrons": "an error in a change of 1.63 eV, against a bar of 0.50 and 1.60 for predicting no change"}}, "known_limit": "Against 12 measured cases on GaN and SiC, ten of this method's conduction edges were within about 0.8 eV, as often high as low. MgO's was about 3 eV too low, and that of an oxide of Al and Ti 1.5 eV too high. So a change in the barrier for electrons between insulators was no better than predicting none.", "caveats": ["By our own rule, a cell is partly crystallised if its cations' strongest Bragg peak is over half a perfect crystal's. Glassy ones have 0.15 to 0.4 of it, and some lie between.", "The hybrid's gaps of these glasses can miss those of real films by about 2 eV either way. Silica's is 9.9 eV against a measured 8.9 (Afanas'ev and Stesmans, 2000), and MgO's barriers on GaN are 2.3 eV for holes and 0.1 for electrons, against a measured 1.2 and 2.8 (Supardan and colleagues, 2019)."], "quench_ps": 13.8, "partly_crystallised": false, "strongest_bragg_peak_of_the_cations": 0.197, "barriers_ev": {"electrons": 0.256, "holes": 1.404}, "r2scan_gap_at_one_k_point_ev": 0.064, "largest_force_left_ev_angstrom": 0.074, "structure_from_learned_potential": {"lattice_angstrom": [[9.228, 5.328, 0.0], [-9.228, 5.328, 0.0], [0.0, 0.0, 51.128]], "sites_fractional": [["Si", 0.0035, 0.505, 0.5348], ["Si", 0.174, 0.8377, 0.5384], ["Si", 0.0029, 0.0017, 0.5392], ["Si", 0.1687, 0.3332, 0.5363], ["Si", 0.3349, 0.6654, 0.5348], ["Si", 0.3397, 0.1679, 0.5383], ["Si", 0.5034, 0.4994, 0.534], ["Si", 0.6669, 0.8328, 0.5384], ["Si", 0.5007, 0.9984, 0.538], ["Si", 0.6699, 0.3356, 0.5344], ["Si", 0.8362, 0.67, 0.5346], ["Si", 0.8356, 0.172, 0.5385], ["C", 0.1703, 0.6699, 0.5234], ["C", 0.337, 0.0018, 0.5242], ["C", 0.17, 0.1672, 0.5248], ["C", 0.3347, 0.4984, 0.5226], ["C", 0.5022, 0.8334, 0.524], ["C", 0.5024, 0.3331, 0.5228], ["C", 0.6688, 0.6692, 0.5231], ["C", 0.8348, 0.0023, 0.5255], ["C", 0.6681, 0.1664, 0.5241], ["C", 0.8377, 0.5042, 0.5216], ["C", 0.0047, 0.8367, 0.5246], ["C", 0.0028, 0.3355, 0.5239], ["Si", 0.1672, 0.6679, 0.4869], ["Si", 0.3338, 0.0002, 0.4877], ["Si", 0.167, 0.1661, 0.4878], ["Si", 0.3331, 0.4993, 0.4864], ["Si", 0.5008, 0.8339, 0.4873], ["Si", 0.5002, 0.3325, 0.4866], ["Si", 0.6672, 0.6679, 0.4867], ["Si", 0.8335, 0.0005, 0.4882], ["Si", 0.6667, 0.1663, 0.4873], ["Si", 0.8337, 0.5004, 0.486], ["Si", 0.0015, 0.8346, 0.4876], ["Si", 0.0001, 0.333, 0.4872], ["C", 0.1667, 0.5, 0.4745], ["C", 0.3333, 0.8333, 0.4745], ["C", 0.1667, 1.0, 0.4745], ["C", 0.3333, 0.3333, 0.4745], ["C", 0.5, 0.6667, 0.4745], ["C", 0.5, 0.1667, 0.4745], ["C", 0.6667, 0.5, 0.4745], ["C", 0.8333, 0.8333, 0.4745], ["C", 0.6667, 1.0, 0.4745], ["C", 0.8333, 0.3333, 0.4745], ["C", 0.0, 0.6667, 0.4745], ["C", 0.0, 0.1667, 0.4745], ["Si", 0.1667, 0.5, 0.4375], ["Si", 0.3333, 0.8333, 0.4375], ["Si", 0.1667, 1.0, 0.4375], ["Si", 0.3333, 0.3333, 0.4375], ["Si", 0.5, 0.6667, 0.4375], ["Si", 0.5, 0.1667, 0.4375], ["Si", 0.6667, 0.5, 0.4375], ["Si", 0.8333, 0.8333, 0.4375], ["Si", 0.6667, 1.0, 0.4375], ["Si", 0.8333, 0.3333, 0.4375], ["Si", 0.0, 0.6667, 0.4375], ["Si", 0.0, 0.1667, 0.4375], ["C", 0.1667, 0.6667, 0.4252], ["C", 0.3333, 0.0, 0.4252], ["C", 0.1667, 0.1667, 0.4252], ["C", 0.3333, 0.5, 0.4252], ["C", 0.5, 0.8333, 0.4252], ["C", 0.5, 0.3333, 0.4252], ["C", 0.6667, 0.6667, 0.4252], ["C", 0.8333, 0.0, 0.4252], ["C", 0.6667, 0.1667, 0.4252], ["C", 0.8333, 0.5, 0.4252], ["C", 0.0, 0.8333, 0.4252], ["C", 0.0, 0.3333, 0.4252], ["Si", 0.1667, 0.6667, 0.3882], ["Si", 0.3333, 0.0, 0.3882], ["Si", 0.1667, 0.1667, 0.3882], ["Si", 0.3333, 0.5, 0.3882], ["Si", 0.5, 0.8333, 0.3882], ["Si", 0.5, 0.3333, 0.3882], ["Si", 0.6667, 0.6667, 0.3882], ["Si", 0.8333, 0.0, 0.3882], ["Si", 0.6667, 0.1667, 0.3882], ["Si", 0.8333, 0.5, 0.3882], ["Si", 0.0, 0.8333, 0.3882], ["Si", 0.0, 0.3333, 0.3882], ["C", 1.0, 0.5, 0.376], ["C", 0.1667, 0.8333, 0.376], ["C", 0.0, 0.0, 0.376], ["C", 0.1667, 0.3333, 0.376], ["C", 0.3333, 0.6667, 0.376], ["C", 0.3333, 0.1667, 0.376], ["C", 0.5, 0.5, 0.376], ["C", 0.6667, 0.8333, 0.376], ["C", 0.5, 1.0, 0.376], ["C", 0.6667, 0.3333, 0.376], ["C", 0.8333, 0.6667, 0.376], ["C", 0.8333, 0.1667, 0.376], ["Si", 1.0, 0.5, 0.339], ["Si", 0.1667, 0.8333, 0.339], ["Si", 0.0, 0.0, 0.339], ["Si", 0.1667, 0.3333, 0.339], ["Si", 0.3333, 0.6667, 0.339], ["Si", 0.3333, 0.1667, 0.339], ["Si", 0.5, 0.5, 0.339], ["Si", 0.6667, 0.8333, 0.339], ["Si", 0.5, 1.0, 0.339], ["Si", 0.6667, 0.3333, 0.339], ["Si", 0.8333, 0.6667, 0.339], ["Si", 0.8333, 0.1667, 0.339], ["C", 0.1667, 0.6667, 0.3267], ["C", 0.3333, 0.0, 0.3267], ["C", 0.1667, 0.1667, 0.3267], ["C", 0.3333, 0.5, 0.3267], ["C", 0.5, 0.8333, 0.3267], ["C", 0.5, 0.3333, 0.3267], ["C", 0.6667, 0.6667, 0.3267], ["C", 0.8333, 0.0, 0.3267], ["C", 0.6667, 0.1667, 0.3267], ["C", 0.8333, 0.5, 0.3267], ["C", 0.0, 0.8333, 0.3267], ["C", 0.0, 0.3333, 0.3267], ["H", 0.1667, 0.6667, 0.3057], ["H", 0.3333, 0.0, 0.3057], ["H", 0.1667, 0.1667, 0.3057], ["H", 0.3333, 0.5, 0.3057], ["H", 0.5, 0.8333, 0.3057], ["H", 0.5, 0.3333, 0.3057], ["H", 0.6667, 0.6667, 0.3057], ["H", 0.8333, 0.0, 0.3057], ["H", 0.6667, 0.1667, 0.3057], ["H", 0.8333, 0.5, 0.3057], ["H", 0.0, 0.8333, 0.3057], ["H", 0.0, 0.3333, 0.3057], ["Si", 0.9989, 0.4998, 0.0104], ["Si", 0.1635, 0.8409, 0.9994], ["Si", 0.9925, 0.9972, 0.9976], ["Si", 0.1695, 0.3407, 0.9979], ["Si", 0.3318, 0.6737, 0.9983], ["Si", 0.3295, 0.1713, 0.9984], ["Si", 0.5017, 0.5061, 0.0069], ["Si", 0.6604, 0.8391, 0.9979], ["Si", 0.496, 0.0026, 0.9984], ["Si", 0.6639, 0.333, 0.9985], ["Si", 0.8384, 0.6683, 0.9987], ["Si", 0.8329, 0.1713, 0.9986], ["C", 0.1648, 0.6707, 0.0128], ["C", 0.3314, 0.0058, 0.0118], ["C", 0.163, 0.1696, 0.0107], ["C", 0.3339, 0.5058, 0.0118], ["C", 0.4953, 0.836, 0.0121], ["C", 0.4996, 0.3363, 0.0119], ["C", 0.6705, 0.6721, 0.0114], ["C", 0.8299, 0.003, 0.0114], ["C", 0.6654, 0.1698, 0.0116], ["C", 0.8295, 0.4981, 0.0125], ["C", 0.9969, 0.8352, 0.0125], ["C", 0.0023, 0.334, 0.0129], ["Si", 0.168, 0.6692, 0.05], ["Si", 0.3326, 0.0012, 0.0486], ["Si", 0.1654, 0.1663, 0.0481], ["Si", 0.3331, 0.501, 0.0495], ["Si", 0.4996, 0.8345, 0.0486], ["Si", 0.4995, 0.3324, 0.0496], ["Si", 0.6684, 0.6692, 0.0493], ["Si", 0.8323, 0.0004, 0.0483], ["Si", 0.6661, 0.1663, 0.0485], ["Si", 0.8316, 0.4995, 0.0501], ["Si", 0.9997, 0.8346, 0.0489], ["Si", 0.0002, 0.3313, 0.05], ["C", 0.1667, 0.5, 0.0615], ["C", 0.3333, 0.8333, 0.0615], ["C", 0.1667, 1.0, 0.0615], ["C", 0.3333, 0.3333, 0.0615], ["C", 0.5, 0.6667, 0.0615], ["C", 0.5, 0.1667, 0.0615], ["C", 0.6667, 0.5, 0.0615], ["C", 0.8333, 0.8333, 0.0615], ["C", 0.6667, 1.0, 0.0615], ["C", 0.8333, 0.3333, 0.0615], ["C", 0.0, 0.6667, 0.0615], ["C", 0.0, 0.1667, 0.0615], ["Si", 0.1667, 0.5, 0.0985], ["Si", 0.3333, 0.8333, 0.0985], ["Si", 0.1667, 1.0, 0.0985], ["Si", 0.3333, 0.3333, 0.0985], ["Si", 0.5, 0.6667, 0.0985], ["Si", 0.5, 0.1667, 0.0985], ["Si", 0.6667, 0.5, 0.0985], ["Si", 0.8333, 0.8333, 0.0985], ["Si", 0.6667, 1.0, 0.0985], ["Si", 0.8333, 0.3333, 0.0985], ["Si", 0.0, 0.6667, 0.0985], ["Si", 0.0, 0.1667, 0.0985], ["C", 0.1667, 0.6667, 0.1108], ["C", 0.3333, 0.0, 0.1108], ["C", 0.1667, 0.1667, 0.1108], ["C", 0.3333, 0.5, 0.1108], ["C", 0.5, 0.8333, 0.1108], ["C", 0.5, 0.3333, 0.1108], ["C", 0.6667, 0.6667, 0.1108], ["C", 0.8333, 0.0, 0.1108], ["C", 0.6667, 0.1667, 0.1108], ["C", 0.8333, 0.5, 0.1108], ["C", 0.0, 0.8333, 0.1108], ["C", 0.0, 0.3333, 0.1108], ["Si", 0.1667, 0.6667, 0.1477], ["Si", 0.3333, 0.0, 0.1477], ["Si", 0.1667, 0.1667, 0.1477], ["Si", 0.3333, 0.5, 0.1477], ["Si", 0.5, 0.8333, 0.1477], ["Si", 0.5, 0.3333, 0.1477], ["Si", 0.6667, 0.6667, 0.1477], ["Si", 0.8333, 0.0, 0.1477], ["Si", 0.6667, 0.1667, 0.1477], ["Si", 0.8333, 0.5, 0.1477], ["Si", 0.0, 0.8333, 0.1477], ["Si", 0.0, 0.3333, 0.1477], ["C", 1.0, 0.5, 0.1599], ["C", 0.1667, 0.8333, 0.1599], ["C", 0.0, 0.0, 0.1599], ["C", 0.1667, 0.3333, 0.1599], ["C", 0.3333, 0.6667, 0.1599], ["C", 0.3333, 0.1667, 0.1599], ["C", 0.5, 0.5, 0.1599], ["C", 0.6667, 0.8333, 0.1599], ["C", 0.5, 1.0, 0.1599], ["C", 0.6667, 0.3333, 0.1599], ["C", 0.8333, 0.6667, 0.1599], ["C", 0.8333, 0.1667, 0.1599], ["Si", 1.0, 0.5, 0.197], ["Si", 0.1667, 0.8333, 0.197], ["Si", 0.0, 0.0, 0.197], ["Si", 0.1667, 0.3333, 0.197], ["Si", 0.3333, 0.6667, 0.197], ["Si", 0.3333, 0.1667, 0.197], ["Si", 0.5, 0.5, 0.197], ["Si", 0.6667, 0.8333, 0.197], ["Si", 0.5, 1.0, 0.197], ["Si", 0.6667, 0.3333, 0.197], ["Si", 0.8333, 0.6667, 0.197], ["Si", 0.8333, 0.1667, 0.197], ["C", 0.1667, 0.6667, 0.2093], ["C", 0.3333, 0.0, 0.2093], ["C", 0.1667, 0.1667, 0.2093], ["C", 0.3333, 0.5, 0.2093], ["C", 0.5, 0.8333, 0.2093], ["C", 0.5, 0.3333, 0.2093], ["C", 0.6667, 0.6667, 0.2093], ["C", 0.8333, 0.0, 0.2093], ["C", 0.6667, 0.1667, 0.2093], ["C", 0.8333, 0.5, 0.2093], ["C", 0.0, 0.8333, 0.2093], ["C", 0.0, 0.3333, 0.2093], ["H", 0.1667, 0.6667, 0.2302], ["H", 0.3333, 0.0, 0.2302], ["H", 0.1667, 0.1667, 0.2302], ["H", 0.3333, 0.5, 0.2302], ["H", 0.5, 0.8333, 0.2302], ["H", 0.5, 0.3333, 0.2302], ["H", 0.6667, 0.6667, 0.2302], ["H", 0.8333, 0.0, 0.2302], ["H", 0.6667, 0.1667, 0.2302], ["H", 0.8333, 0.5, 0.2302], ["H", 0.0, 0.8333, 0.2302], ["H", 0.0, 0.3333, 0.2302], ["Ga", 0.3454, 0.4954, 0.5817], ["Sr", 0.0869, 0.7842, 0.7611], ["Sr", 0.7113, 0.6952, 0.7594], ["O", 0.7726, 0.4579, 0.6089], ["Ga", 0.1183, 0.9838, 0.8212], ["O", 0.4176, 0.8302, 0.6829], ["Sr", 0.0596, 0.078, 0.7133], ["Sr", 0.5046, 0.3748, 0.8216], ["Sr", 0.6651, 0.4555, 0.6562], ["Sr", 0.2847, 0.3019, 0.7695], ["O", 0.9798, 0.9827, 0.9664], ["O", 0.4911, 0.4976, 0.6863], ["Sr", 0.8843, 0.3482, 0.7132], ["O", 0.4069, 0.5561, 0.6142], ["O", 0.1745, 0.8792, 0.8435], ["O", 0.4086, 0.3101, 0.8655], ["Sr", 0.8253, 0.0123, 0.6004], ["O", 0.633, 0.1907, 0.7464], ["O", 0.6745, 0.287, 0.6847], ["O", 0.4936, 0.0085, 0.9673], ["O", 0.1951, 0.3098, 0.9018], ["O", 0.661, 0.8193, 0.5698], ["O", 0.3606, 0.1786, 0.5693], ["O", 0.1549, 0.6256, 0.6214], ["Sr", 0.2976, 0.3891, 0.6508], ["O", 0.5583, 0.7654, 0.7359], ["Sr", 0.6504, 0.4684, 0.8896], ["O", 0.9283, 0.2541, 0.7745], ["Sr", 0.4126, 0.7046, 0.7775], ["O", 0.2802, 0.1434, 0.8072], ["O", 0.8354, 0.7398, 0.8923], ["O", 0.4977, 0.4914, 0.5657], ["O", 0.1754, 0.3666, 0.9669], ["Sr", 0.3825, 0.7972, 0.6024], ["Sr", 0.6849, 0.8364, 0.6932], ["O", 0.664, 0.0726, 0.6295], ["Sr", 0.317, 0.945, 0.933], ["O", 0.8178, 0.086, 0.9081], ["Sr", 0.1971, 0.1037, 0.6066], ["O", 0.4706, 0.2398, 0.9169], ["Sr", 0.7706, 0.7658, 0.9389], ["Ga", 0.7629, 0.3363, 0.8437], ["O", 0.9835, 0.5101, 0.5663], ["Ga", 0.3099, 0.2291, 0.8973], ["O", 0.0092, 0.0607, 0.8361], ["O", 0.9464, 0.3682, 0.8376], ["O", 0.1053, 0.42, 0.6818], ["Ga", 0.787, 0.4553, 0.5734], ["O", 0.6449, 0.8289, 0.9672], ["O", 0.2226, 0.4745, 0.7507], ["Ga", 0.6779, 0.0502, 0.8825], ["Ga", 0.9673, 0.8562, 0.6539], ["Ga", 0.9283, 0.7007, 0.7107], ["O", 0.5044, 0.9937, 0.5692], ["Sr", 0.4991, 0.0733, 0.6602], ["O", 0.3281, 0.6451, 0.5663], ["Sr", 0.6575, 0.6383, 0.6002], ["O", 0.721, 0.9684, 0.8552], ["O", 0.186, 0.8379, 0.5695], ["O", 0.8513, 0.2, 0.9676], ["O", 0.0064, 0.0018, 0.5704], ["O", 0.1951, 0.0273, 0.8964], ["Ga", 0.0976, 0.4308, 0.7793], ["O", 0.3391, 0.8687, 0.7663], ["Sr", 0.6663, 0.1464, 0.9361], ["Sr", 0.813, 0.1129, 0.8153], ["O", 0.5518, 0.4365, 0.7756], ["O", 0.8465, 0.6481, 0.968], ["Sr", 0.0167, 0.7232, 0.6031], ["O", 0.177, 0.3442, 0.5686], ["Sr", 0.4449, 0.1067, 0.7791], ["O", 0.3047, 0.1445, 0.7364], ["O", 0.4988, 0.9749, 0.8979], ["O", 0.1589, 0.6653, 0.9151], ["Sr", 0.3274, 0.554, 0.9298], ["O", 0.6546, 0.3388, 0.9665], ["O", 0.8906, 0.6793, 0.6749], ["O", 0.8481, 0.808, 0.6251], ["O", 0.8384, 0.1001, 0.7099], ["O", 0.6847, 0.2368, 0.8743], ["O", 0.6778, 0.8557, 0.793], ["Sr", 0.7736, 0.7982, 0.8299], ["Sr", 0.0219, 0.634, 0.8251], ["Sr", 0.7303, 0.0311, 0.7512], ["O", 0.5387, 0.5141, 0.9344], ["Sr", 0.5516, 0.3471, 0.7198], ["O", 0.6337, 0.2272, 0.8163], ["Sr", 0.0245, 0.1764, 0.939], ["O", 0.0665, 0.2178, 0.626], ["O", 0.3047, 0.6659, 0.9676], ["Sr", 0.7753, 0.3924, 0.7745], ["Sr", 0.4104, 0.0669, 0.8629], ["O", 0.1576, 0.8317, 0.9684], ["O", 0.8397, 0.1928, 0.5697], ["Sr", 0.3778, 0.9417, 0.7213], ["O", 0.9422, 0.9829, 0.6735], ["Ga", 0.499, 0.3402, 0.9481], ["Sr", 0.5671, 0.1944, 0.5985], ["Sr", 0.0429, 0.5917, 0.9534], ["Sr", 0.0246, 0.3903, 0.6027], ["O", 0.1236, 0.7588, 0.7137], ["Sr", 0.901, 0.1815, 0.6616], ["O", 0.3425, 0.1961, 0.9668], ["Sr", 0.9438, 0.9991, 0.8818], ["O", 0.4381, 0.2435, 0.6345], ["O", 0.8254, 0.6482, 0.5663], ["O", 0.2371, 0.4507, 0.8053], ["O", 0.0358, 0.5639, 0.783], ["O", 0.9768, 0.8208, 0.802], ["O", 0.7584, 0.5125, 0.8422], ["Sr", 0.1546, 0.3315, 0.8471], ["O", 0.1459, 0.8957, 0.6412], ["Sr", 0.1557, 0.6858, 0.6664], ["Sr", 0.0702, 0.7701, 0.8861], ["Sr", 0.3367, 0.5796, 0.7091], ["O", 0.8191, 0.5417, 0.733], ["O", 0.9027, 0.8395, 0.7288]]}, "structure_after_r2scan": {"lattice_angstrom": [[9.228, 5.328, 0.0], [-9.228, 5.328, 0.0], [0.0, 0.0, 51.128]], "sites_fractional": [["Si", 0.0017, 0.5013, 0.5355], ["Si", 0.1719, 0.8366, 0.5389], ["Si", 0.0018, 0.0001, 0.5387], ["Si", 0.1693, 0.3316, 0.5364], ["Si", 0.3341, 0.6625, 0.5357], ["Si", 0.3401, 0.1674, 0.5383], ["Si", 0.5035, 0.4978, 0.5345], ["Si", 0.6661, 0.8294, 0.5386], ["Si", 0.5006, 0.9957, 0.5378], ["Si", 0.669, 0.3331, 0.5345], ["Si", 0.8354, 0.6658, 0.5354], ["Si", 0.8347, 0.1687, 0.5386], ["C", 0.1681, 0.6672, 0.5242], ["C", 0.3337, 0.9983, 0.5241], ["C", 0.1681, 0.1637, 0.5247], ["C", 0.3341, 0.4961, 0.5229], ["C", 0.4996, 0.8292, 0.524], ["C", 0.5009, 0.3304, 0.5229], ["C", 0.6681, 0.666, 0.5233], ["C", 0.8314, 0.9982, 0.5253], ["C", 0.666, 0.1622, 0.5241], ["C", 0.8365, 0.5005, 0.5217], ["C", 0.0012, 0.8331, 0.5246], ["C", 0.0014, 0.332, 0.5243], ["Si", 0.1672, 0.6678, 0.4872], ["Si", 0.3338, 0.0001, 0.4875], ["Si", 0.1674, 0.1663, 0.4876], ["Si", 0.3335, 0.4996, 0.4866], ["Si", 0.5008, 0.8335, 0.4873], ["Si", 0.5001, 0.3327, 0.4866], ["Si", 0.6676, 0.6677, 0.4868], ["Si", 0.8334, 0.0002, 0.4879], ["Si", 0.6668, 0.1661, 0.4872], ["Si", 0.834, 0.5006, 0.486], ["Si", 0.0012, 0.8341, 0.4875], ["Si", 0.0003, 0.3331, 0.4873], ["C", 0.1667, 0.5, 0.4745], ["C", 0.3333, 0.8333, 0.4745], ["C", 0.1667, 1.0, 0.4745], ["C", 0.3333, 0.3333, 0.4745], ["C", 0.5, 0.6667, 0.4745], ["C", 0.5, 0.1667, 0.4745], ["C", 0.6667, 0.5, 0.4745], ["C", 0.8333, 0.8333, 0.4745], ["C", 0.6667, 1.0, 0.4745], ["C", 0.8333, 0.3333, 0.4745], ["C", 0.0, 0.6667, 0.4745], ["C", 0.0, 0.1667, 0.4745], ["Si", 0.1667, 0.5, 0.4375], ["Si", 0.3333, 0.8333, 0.4375], ["Si", 0.1667, 1.0, 0.4375], ["Si", 0.3333, 0.3333, 0.4375], ["Si", 0.5, 0.6667, 0.4375], ["Si", 0.5, 0.1667, 0.4375], ["Si", 0.6667, 0.5, 0.4375], ["Si", 0.8333, 0.8333, 0.4375], ["Si", 0.6667, 1.0, 0.4375], ["Si", 0.8333, 0.3333, 0.4375], ["Si", 0.0, 0.6667, 0.4375], ["Si", 0.0, 0.1667, 0.4375], ["C", 0.1667, 0.6667, 0.4252], ["C", 0.3333, 0.0, 0.4252], ["C", 0.1667, 0.1667, 0.4252], ["C", 0.3333, 0.5, 0.4252], ["C", 0.5, 0.8333, 0.4252], ["C", 0.5, 0.3333, 0.4252], ["C", 0.6667, 0.6667, 0.4252], ["C", 0.8333, 0.0, 0.4252], ["C", 0.6667, 0.1667, 0.4252], ["C", 0.8333, 0.5, 0.4252], ["C", 0.0, 0.8333, 0.4252], ["C", 0.0, 0.3333, 0.4252], ["Si", 0.1667, 0.6667, 0.3882], ["Si", 0.3333, 0.0, 0.3882], ["Si", 0.1667, 0.1667, 0.3882], ["Si", 0.3333, 0.5, 0.3882], ["Si", 0.5, 0.8333, 0.3882], ["Si", 0.5, 0.3333, 0.3882], ["Si", 0.6667, 0.6667, 0.3882], ["Si", 0.8333, 0.0, 0.3882], ["Si", 0.6667, 0.1667, 0.3882], ["Si", 0.8333, 0.5, 0.3882], ["Si", 0.0, 0.8333, 0.3882], ["Si", 0.0, 0.3333, 0.3882], ["C", 1.0, 0.5, 0.376], ["C", 0.1667, 0.8333, 0.376], ["C", 0.0, 0.0, 0.376], ["C", 0.1667, 0.3333, 0.376], ["C", 0.3333, 0.6667, 0.376], ["C", 0.3333, 0.1667, 0.376], ["C", 0.5, 0.5, 0.376], ["C", 0.6667, 0.8333, 0.376], ["C", 0.5, 1.0, 0.376], ["C", 0.6667, 0.3333, 0.376], ["C", 0.8333, 0.6667, 0.376], ["C", 0.8333, 0.1667, 0.376], ["Si", 1.0, 0.5, 0.339], ["Si", 0.1667, 0.8333, 0.339], ["Si", 0.0, 0.0, 0.339], ["Si", 0.1667, 0.3333, 0.339], ["Si", 0.3333, 0.6667, 0.339], ["Si", 0.3333, 0.1667, 0.339], ["Si", 0.5, 0.5, 0.339], ["Si", 0.6667, 0.8333, 0.339], ["Si", 0.5, 1.0, 0.339], ["Si", 0.6667, 0.3333, 0.339], ["Si", 0.8333, 0.6667, 0.339], ["Si", 0.8333, 0.1667, 0.339], ["C", 0.1667, 0.6667, 0.3267], ["C", 0.3333, 0.0, 0.3267], ["C", 0.1667, 0.1667, 0.3267], ["C", 0.3333, 0.5, 0.3267], ["C", 0.5, 0.8333, 0.3267], ["C", 0.5, 0.3333, 0.3267], ["C", 0.6667, 0.6667, 0.3267], ["C", 0.8333, 0.0, 0.3267], ["C", 0.6667, 0.1667, 0.3267], ["C", 0.8333, 0.5, 0.3267], ["C", 0.0, 0.8333, 0.3267], ["C", 0.0, 0.3333, 0.3267], ["H", 0.1667, 0.6667, 0.3057], ["H", 0.3333, 0.0, 0.3057], ["H", 0.1667, 0.1667, 0.3057], ["H", 0.3333, 0.5, 0.3057], ["H", 0.5, 0.8333, 0.3057], ["H", 0.5, 0.3333, 0.3057], ["H", 0.6667, 0.6667, 0.3057], ["H", 0.8333, 0.0, 0.3057], ["H", 0.6667, 0.1667, 0.3057], ["H", 0.8333, 0.5, 0.3057], ["H", 0.0, 0.8333, 0.3057], ["H", 0.0, 0.3333, 0.3057], ["Si", 0.999, 0.4986, 0.0105], ["Si", 0.1619, 0.8366, 0.9991], ["Si", 0.9923, 0.9946, 0.998], ["Si", 0.1691, 0.3393, 0.9983], ["Si", 0.3327, 0.6727, 0.9986], ["Si", 0.329, 0.1699, 0.9985], ["Si", 0.5018, 0.5039, 0.0065], ["Si", 0.6598, 0.8348, 0.998], ["Si", 0.4973, 0.0013, 0.9987], ["Si", 0.6649, 0.3307, 0.9988], ["Si", 0.8371, 0.667, 0.9988], ["Si", 0.833, 0.1699, 0.9986], ["C", 0.1653, 0.6689, 0.0129], ["C", 0.3308, 0.0033, 0.0113], ["C", 0.1624, 0.1679, 0.0107], ["C", 0.3344, 0.5045, 0.0118], ["C", 0.4964, 0.8351, 0.0122], ["C", 0.4999, 0.3345, 0.0119], ["C", 0.6697, 0.6697, 0.0117], ["C", 0.8294, 0.0009, 0.0112], ["C", 0.6658, 0.1678, 0.0117], ["C", 0.8299, 0.4973, 0.0126], ["C", 0.9971, 0.8335, 0.0125], ["C", 0.0017, 0.3329, 0.013], ["Si", 0.168, 0.6689, 0.05], ["Si", 0.3322, 0.0007, 0.0483], ["Si", 0.1653, 0.1659, 0.0481], ["Si", 0.3335, 0.5008, 0.0495], ["Si", 0.4997, 0.8342, 0.0486], ["Si", 0.4997, 0.3322, 0.0495], ["Si", 0.6681, 0.6686, 0.0493], ["Si", 0.8318, 1.0, 0.0481], ["Si", 0.6663, 0.166, 0.0485], ["Si", 0.8316, 0.4993, 0.0501], ["Si", 0.9996, 0.8341, 0.0488], ["Si", 0.0, 0.331, 0.0501], ["C", 0.1667, 0.5, 0.0615], ["C", 0.3333, 0.8333, 0.0615], ["C", 0.1667, 1.0, 0.0615], ["C", 0.3333, 0.3333, 0.0615], ["C", 0.5, 0.6667, 0.0615], ["C", 0.5, 0.1667, 0.0615], ["C", 0.6667, 0.5, 0.0615], ["C", 0.8333, 0.8333, 0.0615], ["C", 0.6667, 1.0, 0.0615], ["C", 0.8333, 0.3333, 0.0615], ["C", 0.0, 0.6667, 0.0615], ["C", 0.0, 0.1667, 0.0615], ["Si", 0.1667, 0.5, 0.0985], ["Si", 0.3333, 0.8333, 0.0985], ["Si", 0.1667, 1.0, 0.0985], ["Si", 0.3333, 0.3333, 0.0985], ["Si", 0.5, 0.6667, 0.0985], ["Si", 0.5, 0.1667, 0.0985], ["Si", 0.6667, 0.5, 0.0985], ["Si", 0.8333, 0.8333, 0.0985], ["Si", 0.6667, 1.0, 0.0985], ["Si", 0.8333, 0.3333, 0.0985], ["Si", 0.0, 0.6667, 0.0985], ["Si", 0.0, 0.1667, 0.0985], ["C", 0.1667, 0.6667, 0.1108], ["C", 0.3333, 0.0, 0.1108], ["C", 0.1667, 0.1667, 0.1108], ["C", 0.3333, 0.5, 0.1108], ["C", 0.5, 0.8333, 0.1108], ["C", 0.5, 0.3333, 0.1108], ["C", 0.6667, 0.6667, 0.1108], ["C", 0.8333, 0.0, 0.1108], ["C", 0.6667, 0.1667, 0.1108], ["C", 0.8333, 0.5, 0.1108], ["C", 0.0, 0.8333, 0.1108], ["C", 0.0, 0.3333, 0.1108], ["Si", 0.1667, 0.6667, 0.1477], ["Si", 0.3333, 0.0, 0.1477], ["Si", 0.1667, 0.1667, 0.1477], ["Si", 0.3333, 0.5, 0.1477], ["Si", 0.5, 0.8333, 0.1477], ["Si", 0.5, 0.3333, 0.1477], ["Si", 0.6667, 0.6667, 0.1477], ["Si", 0.8333, 0.0, 0.1477], ["Si", 0.6667, 0.1667, 0.1477], ["Si", 0.8333, 0.5, 0.1477], ["Si", 0.0, 0.8333, 0.1477], ["Si", 0.0, 0.3333, 0.1477], ["C", 1.0, 0.5, 0.1599], ["C", 0.1667, 0.8333, 0.1599], ["C", 0.0, 0.0, 0.1599], ["C", 0.1667, 0.3333, 0.1599], ["C", 0.3333, 0.6667, 0.1599], ["C", 0.3333, 0.1667, 0.1599], ["C", 0.5, 0.5, 0.1599], ["C", 0.6667, 0.8333, 0.1599], ["C", 0.5, 1.0, 0.1599], ["C", 0.6667, 0.3333, 0.1599], ["C", 0.8333, 0.6667, 0.1599], ["C", 0.8333, 0.1667, 0.1599], ["Si", 1.0, 0.5, 0.197], ["Si", 0.1667, 0.8333, 0.197], ["Si", 0.0, 0.0, 0.197], ["Si", 0.1667, 0.3333, 0.197], ["Si", 0.3333, 0.6667, 0.197], ["Si", 0.3333, 0.1667, 0.197], ["Si", 0.5, 0.5, 0.197], ["Si", 0.6667, 0.8333, 0.197], ["Si", 0.5, 1.0, 0.197], ["Si", 0.6667, 0.3333, 0.197], ["Si", 0.8333, 0.6667, 0.197], ["Si", 0.8333, 0.1667, 0.197], ["C", 0.1667, 0.6667, 0.2093], ["C", 0.3333, 0.0, 0.2093], ["C", 0.1667, 0.1667, 0.2093], ["C", 0.3333, 0.5, 0.2093], ["C", 0.5, 0.8333, 0.2093], ["C", 0.5, 0.3333, 0.2093], ["C", 0.6667, 0.6667, 0.2093], ["C", 0.8333, 0.0, 0.2093], ["C", 0.6667, 0.1667, 0.2093], ["C", 0.8333, 0.5, 0.2093], ["C", 0.0, 0.8333, 0.2093], ["C", 0.0, 0.3333, 0.2093], ["H", 0.1667, 0.6667, 0.2302], ["H", 0.3333, 0.0, 0.2302], ["H", 0.1667, 0.1667, 0.2302], ["H", 0.3333, 0.5, 0.2302], ["H", 0.5, 0.8333, 0.2302], ["H", 0.5, 0.3333, 0.2302], ["H", 0.6667, 0.6667, 0.2302], ["H", 0.8333, 0.0, 0.2302], ["H", 0.6667, 0.1667, 0.2302], ["H", 0.8333, 0.5, 0.2302], ["H", 0.0, 0.8333, 0.2302], ["H", 0.0, 0.3333, 0.2302], ["Ga", 0.3478, 0.4897, 0.5822], ["Sr", 0.0975, 0.7253, 0.7617], ["Sr", 0.724, 0.6412, 0.7631], ["O", 0.7628, 0.4411, 0.6096], ["Ga", 0.1319, 0.923, 0.8222], ["O", 0.4073, 0.7795, 0.6844], ["Sr", 0.066, 0.0323, 0.7184], ["Sr", 0.5292, 0.3202, 0.8235], ["Sr", 0.6549, 0.4103, 0.6581], ["Sr", 0.2974, 0.2453, 0.773], ["O", 0.9793, 0.9766, 0.9668], ["O", 0.4925, 0.4555, 0.6874], ["Sr", 0.8531, 0.2777, 0.7132], ["O", 0.4097, 0.5389, 0.6152], ["O", 0.1937, 0.8183, 0.8434], ["O", 0.4213, 0.2701, 0.8662], ["Sr", 0.8157, 0.9986, 0.6002], ["O", 0.6373, 0.1335, 0.7471], ["O", 0.6441, 0.2258, 0.6858], ["O", 0.4977, 0.007, 0.9675], ["O", 0.1819, 0.2365, 0.8994], ["O", 0.6568, 0.812, 0.57], ["O", 0.3563, 0.173, 0.5694], ["O", 0.1576, 0.5956, 0.6218], ["Sr", 0.2987, 0.3544, 0.6501], ["O", 0.5668, 0.7024, 0.7381], ["Sr", 0.6542, 0.44, 0.8907], ["O", 0.9335, 0.1892, 0.7759], ["Sr", 0.4188, 0.6427, 0.7788], ["O", 0.2962, 0.0891, 0.8103], ["O", 0.8441, 0.7061, 0.8912], ["O", 0.5015, 0.49, 0.5662], ["O", 0.1743, 0.3669, 0.9673], ["Sr", 0.3978, 0.7903, 0.6043], ["Sr", 0.7028, 0.7751, 0.6966], ["O", 0.6102, 0.011, 0.6254], ["Sr", 0.322, 0.8913, 0.9341], ["O", 0.8143, 0.0227, 0.9126], ["Sr", 0.1789, 0.0661, 0.6046], ["O", 0.4807, 0.2123, 0.9183], ["Sr", 0.7679, 0.7618, 0.9375], ["Ga", 0.7795, 0.2805, 0.8476], ["O", 0.9784, 0.499, 0.5673], ["Ga", 0.3186, 0.1808, 0.8973], ["O", 0.021, 0.9969, 0.8375], ["O", 0.9603, 0.3085, 0.8403], ["O", 0.1005, 0.3726, 0.6818], ["Ga", 0.7793, 0.442, 0.574], ["O", 0.6404, 0.8153, 0.9674], ["O", 0.2316, 0.4081, 0.7514], ["Ga", 0.6838, 0.9905, 0.8857], ["Ga", 0.9848, 0.8269, 0.6551], ["Ga", 0.9292, 0.6523, 0.7114], ["O", 0.4952, 0.9835, 0.5688], ["Sr", 0.4646, 0.0199, 0.6596], ["O", 0.3276, 0.6394, 0.5672], ["Sr", 0.6648, 0.633, 0.6016], ["O", 0.7369, 0.9187, 0.8583], ["O", 0.1752, 0.8401, 0.5702], ["O", 0.8543, 0.2007, 0.9676], ["O", 0.997, 0.9978, 0.5699], ["O", 0.2188, 0.9786, 0.8951], ["Ga", 0.102, 0.3676, 0.779], ["O", 0.3506, 0.8115, 0.7664], ["Sr", 0.6699, 0.1271, 0.9352], ["Sr", 0.8218, 0.054, 0.8174], ["O", 0.5635, 0.3771, 0.7773], ["O", 0.8405, 0.6437, 0.9681], ["Sr", 0.0198, 0.6941, 0.6037], ["O", 0.1788, 0.3397, 0.5687], ["Sr", 0.4537, 0.0465, 0.7812], ["O", 0.3101, 0.0882, 0.7395], ["O", 0.5014, 0.9138, 0.8998], ["O", 0.1521, 0.6216, 0.9172], ["Sr", 0.3332, 0.5446, 0.9323], ["O", 0.6588, 0.3323, 0.9667], ["O", 0.883, 0.6457, 0.6757], ["O", 0.8739, 0.8046, 0.6255], ["O", 0.8337, 0.0396, 0.7112], ["O", 0.696, 0.18, 0.8781], ["O", 0.6847, 0.7954, 0.796], ["Sr", 0.7924, 0.7459, 0.834], ["Sr", 0.0425, 0.5707, 0.8254], ["Sr", 0.7299, 0.968, 0.753], ["O", 0.5385, 0.494, 0.9327], ["Sr", 0.5452, 0.3015, 0.7222], ["O", 0.6508, 0.1732, 0.8192], ["Sr", 0.0298, 0.1682, 0.9398], ["O", 0.0565, 0.1876, 0.6251], ["O", 0.3089, 0.6692, 0.9677], ["Sr", 0.7821, 0.3331, 0.7753], ["Sr", 0.4208, 0.0125, 0.8639], ["O", 0.1509, 0.8171, 0.9682], ["O", 0.8337, 0.1821, 0.5699], ["Sr", 0.3883, 0.9028, 0.7221], ["O", 0.9833, 0.9601, 0.6763], ["Ga", 0.5019, 0.3236, 0.9479], ["Sr", 0.5544, 0.1775, 0.5989], ["Sr", 0.0268, 0.5676, 0.9551], ["Sr", 0.0227, 0.3656, 0.602], ["O", 0.1243, 0.7138, 0.7142], ["Sr", 0.9185, 0.1346, 0.6641], ["O", 0.3401, 0.1989, 0.967], ["Sr", 0.9666, 0.9708, 0.8841], ["O", 0.4235, 0.2127, 0.6351], ["O", 0.8244, 0.639, 0.5671], ["O", 0.2413, 0.3978, 0.8057], ["O", 0.0409, 0.5016, 0.7822], ["O", 0.9903, 0.7611, 0.803], ["O", 0.7798, 0.4593, 0.8457], ["Sr", 0.1726, 0.2717, 0.8468], ["O", 0.1618, 0.8572, 0.6426], ["Sr", 0.1566, 0.6369, 0.6679], ["Sr", 0.0728, 0.7215, 0.8852], ["Sr", 0.3377, 0.5336, 0.7105], ["O", 0.8197, 0.4862, 0.7325], ["O", 0.899, 0.7862, 0.7302]]}, "definitions": "The barrier for holes is the channel's valence edge less the insulator's, and that for electrons is the insulator's conduction edge less the channel's. By our own rule, the glass's valence edge passes over one filled level for every 20 anions, which in oxides usually puts it 0.2 to 0.7 eV under the highest, and with nitrogen can put it further. Its conduction edge passes over up to as many empty levels that are spread over fewer than ten atoms.", "run_times": ["r²SCAN and HSE06 on the channel's crystal (8 atoms): 8 s on 16 vCPUs (Intel Xeon).", "melt, quench and vibrations of the glass with PET-MAD, 6 runs (105 atoms): 893 to 1,102 s each on 4 vCPUs (Intel Xeon).", "r²SCAN relaxation of the glass in the DFT code, 6 runs (105 atoms): 218 to 1,026 s each on 16 vCPUs (AMD EPYC, Intel Xeon).", "levels of the glass in the DFT code, once with HSE06 and twice with dielectric-dependent PBE0, 6 runs (105 atoms): 421 to 1,107 s each on 16 vCPUs (AMD EPYC, Intel Xeon).", "melt and quench of the insulator on the channel with PET-MAD, 10 runs (285 atoms): 1,102 to 1,656 s each on 16 vCPUs (AMD EPYC).", "r²SCAN relaxation of the stack in the DFT code, 10 runs (381 atoms): 275 to 847 s each on 16 vCPUs (AMD EPYC, Intel Xeon)."]}